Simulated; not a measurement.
{"formula": "NiRhCu4", "space_group": "P4/mmm", "property": "relaxed structure and formation energy", "method": {"name": "r²SCAN", "program": "dft", "known_error": "On magnetic metals in our tests, it missed measured formation enthalpies by 0.08 eV per atom and volumes by 2% on average. Its competing phases and elements may have used any of our builds. Put on one zero, their energies agreed within 0.13 meV per atom in nine of ten, but about one magnetic run in fifty ended in another state."}, "notes": ["A learned potential took the relaxation's first steps, and DFT finished it. No distortion of lower symmetry was looked for, except any that an order of spins or orbitals brings, so the crystal may be unstable against one.", "The hull is built from a list of measured and predicted phases of these elements, in the same method. Most of those were relaxed by a learned potential and then loosely by DFT, which in a few left the potential's cell as it was.", "In our tests the cohesive energies of 22 transition metals missed by 0.4 eV per atom on average, and a compound carries its elements' errors in proportion.", "The states at the Fermi level are averaged over about 0.1 eV.", "A label such as Cu1 counts that element's sites, in the structure's order.", "The formation energy is relative to ferromagnetic fcc Ni, fcc Rh and fcc Cu.", "Our list of phases has no other structure of this formula, so none was compared.", "The calculation leaves out spin–orbit coupling, which is strong on Rh, and can change or remove the moments, and with them the order and any gap.", "r²SCAN can give a metal moments that are too large, or that the real one lacks, and can choose the wrong order."], "caution": "Some of these results are doubtful; see the notes after them.", "values": {"formation_energy_eV_per_atom": 0.058, "energy_above_hull_meV_per_atom": 58, "cohesive_energy_eV_per_atom": 4.22, "band_gap_eV": 0.0, "states_at_fermi_level_per_eV_per_atom": 0.63, "unenhanced_sommerfeld_coefficient_mJ_per_K2_per_mol_of_atoms": 1.49, "density_g_per_cm3": 9.8, "volume_Å3_per_atom": 11.74, "magnetic_order": "ferromagnetic", "kind_of_order_is_decided_in_this_method": false, "net_moment_μB_per_formula_unit": 0.77, "dimensions_of_bonding": 3, "is_polar": false, "nearest_neighbours_Å": {"Ni–Cu": 2.47, "Cu–Cu": 2.52, "Rh–Rh": 2.58}, "neighbours": {"Ni": "8 Cu at 2.47 Å and 4 Ni at 2.58 Å [cuboctahedron]", "Rh": "4 Rh at 2.58 Å and 8 Cu at 2.63 Å [cuboctahedron]", "Cu1": "8 Cu (4 at 2.52 and 4 at 2.58 Å) and 4 Rh at 2.63 Å [cuboctahedron]", "Cu2": "4 Ni at 2.47 Å and 8 Cu (4 at 2.52 and 4 at 2.58 Å) [cuboctahedron]"}, "lowest_mixture_of_other_formulas": [{"formula": "Cu", "share_of_atoms": 0.667}, {"formula": "Ni4Rh", "space_group": "I4/m", "share_of_atoms": 0.208, "formation_energy_eV_per_atom": -0.002, "structure_is_from": "Alexandria"}, {"formula": "Rh", "share_of_atoms": 0.125}], "energy_above_that_mixture_meV_per_atom": 58}, "structure": {"cell": {"a": 2.58, "c": 10.585}, "sites": [["Ni", "1a", 0, 0, 0], ["Rh", "1d", 0.5, 0.5, 0.5], ["Cu", "2g", 0, 0, 0.3206], ["Cu", "2h", 0.5, 0.5, 0.1568]], "relaxed_in": "r²SCAN", "before_relaxation": {"source": "a calculated one from the Alexandria database", "space_group": "P4/mmm", "cell": {"a": 2.611, "c": 10.73}, "sites": [["Ni", "1a", 0, 0, 0], ["Rh", "1d", 0.5, 0.5, 0.5], ["Cu", "2g", 0, 0, 0.3214], ["Cu", "2h", 0.5, 0.5, 0.1571]]}}, "notes_on_the_results": {"notes": ["The magnetic order is undecided, since the lowest states are too close to rank with confidence."]}, "run_times": {"relaxation_and_ground_state": ["The learned potential PET-OMat, first guess at the structure, which DFT may not use (6 atoms): 9 s on 4 vCPUs (AMD EPYC).", "r²SCAN single point, 9 runs: from 7 s (6 atoms, 144 k-points, spin-polarised) to 40 s (12 atoms, 256 k-points, spin-polarised, light settings) on 4 vCPUs (AMD EPYC), summing to 3.3 min.", "r²SCAN single point, 2 runs (spin-polarised): 24 s (12 atoms, 784 k-points) and 28 s (24 atoms, 128 k-points, light settings) on 16 vCPUs (AMD EPYC).", "r²SCAN relaxation (6 atoms, 512 k-points, spin-polarised, 6 steps): 17 s on 4 vCPUs (AMD EPYC).", "r²SCAN single point, 2 runs (12 atoms, 256 k-points, spin-polarised, light settings): 57 to 94 s each on 4 vCPUs (AMD EPYC).", "r²SCAN single point (24 atoms, 128 k-points, spin-polarised, light settings): 71 s on 16 vCPUs (AMD EPYC).", "r²SCAN single point with band energies (6 atoms, 1,568 k-points, bands at 291 k-points, spin-polarised): 19 s on 16 vCPUs (AMD EPYC).", "Together these used 63 vCPU-minutes."]}}